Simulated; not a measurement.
{"fragment": "SiH2I2", "formula": "SiH2I2", "covered_by": "F*, 12 in the cell, or 12.3 a nm²", "face": "CsCl-type RuSi(110)", "about": "Part of a network of reactions for the thermal atomic layer deposition of RuSi on itself. The slab was cut from the crystal at rev-vdW-DF2's lattice (a = 2.931 Å), and is 6.3 Å thick, with its lowest 50% of atoms held and Ru and Si outermost. In rev-vdW-DF2 it had the lowest surface energy of 8 endings of 5 low-index faces that aren't polar, each in its smallest cell, at chemical potentials midway between those of the film's equilibria with its two neighbouring solids. In rev-vdW-DF2's tests of this slab with Cl, CO and an adatom, a finer k-mesh than the energies' moved an energy of adsorption by up to 0.03 eV (1.5%), a wider cell (where the site was the same) by 0.02 eV (1.1%), and more held layers by 0.04 eV (2.2%), where the percentages are of those energies' mean size. The film is taken to be this form of the crystal, though it may grow in another, or be amorphous.", "method": "Plane-wave PAW DFT in our DFT code. rev-vdW-DF2 made the structures and vibrations, from starts that learned potentials proposed, and r²SCAN+rVV10, optB88-vdW and RPBE are single points on those structures. optB88-vdW is close kin to rev-vdW-DF2, so their agreement shows little. RPBE has no dispersion, so it binds large fragments too weakly, to the slab and to each other. A star marks what is adsorbed. Energies are electronic, with no zero-point energy unless they say so. PET-MAD ran with D3 dispersion. The slab is Ru32Si32, with its lowest 32 atoms held, in a cell of 0.97 nm² by 27.5 Å, with a dipole correction. Its k-mesh is 2×2 shifted for structures and 3×3 for energies, which are extrapolated from a Gaussian smearing of 0.2 eV. Each energy had a search for lower electronic states. rev-vdW-DF2's also tested for a magnet, and the other methods have spin only where it found one. In a bond or a structure the slab's atoms are marked (s) and the layer's (l), and z is from the slab's highest atom under the layer alone. Atoms count as bonded within 1.22 times the sum of their covalent radii plus 0.1 Å, and hollows of different stacking aren't told apart. Wavenumbers are with the slab held still, so by the reduced mass the stretch of a bond to one of its atoms is too low, by up to about half where that atom is much the lighter. The layer is held still too, so the stretch of a heavy atom's bond to one of its light atoms can be several times too low. The layer's copies are spectators, and whatever the equation names is added to them. Every structure has that same count, which stay whole on the slab but are arranged anew, and its energy is taken against the layer alone, as its own search arranged it, which needn't be the lowest way. What is added can squeeze the spectators into the rest of a small cell, which can cost more than on a wide face at this coverage. Only a metal atom that is added, bare or in a complex, may bond to spectators, and not if one of its ligands is their like. Any other bond to one counts as another species, and so as another step. Whether such a layer would form, or last at a process's temperature, isn't tested here.", "the_layer_alone_in_rev-vdW-DF2": {"copies_by_their_bonds": {"F to 1 Si": 10, "F to 1 Ru and 1 Si": 2}, "it_rebuilds_the_face": "It moves atoms of the slab by up to about 1.7 Å."}, "known_errors": ["Against 9 binding energies of H, O and small molecules on Ru, Rh and Ir, derived from measurements, the mean absolute error was 0.33 eV (29% of the mean size) in rev-vdW-DF2, 0.49 (43%) in r²SCAN+rVV10, 0.33 (29%) in optB88-vdW and 0.29 (25%) in RPBE. In rev-vdW-DF2, all of them were too strong. RPBE's error is mostly that of NH₃ and two alkanes, which it binds too weakly or not at all. In rev-vdW-DF2, 7 differences between them of over 0.2 eV (0.61 on average) were 25% off, and 100% had the right sign. So rev-vdW-DF2 missed our pass mark (0.2 eV and 25%, with differences under 50% off and 85% right in sign). Trends between faces are barely tested. No measured case had a halogen, a precursor or a large ligand, or was on Mo or a compound.", "That check is of clean faces. Among spectators only two values were checked, water's binding among O on Ru and CO's barrier to burning among O on Rh (with 0.44 of a layer, against the measured 0.5), and the mean absolute error was 0.18 eV (20% of the mean size) in rev-vdW-DF2, 0.33 (37%) in r²SCAN+rVV10, 0.18 (21%) in optB88-vdW and 0.27 (30%) in RPBE. These are too few for a pass.", "A lower arrangement may exist. A fragment that is no step's reactant has seldom had such a start.", "Of 161 random states and tops on covered faces, a search twice as long from another seed found one lower by over 0.1 eV for 29 (18%), by 1.12 eV at most, and only a higher one for 25. It found one for 1 of the 2 that had none.", "In 14 random cases with no spin in the narrower cells, VASP's r²SCAN+rVV10 gave the saddles' heights over their two ends within 0.008 eV of this program's on average (1.0% of their mean size), and 0.04 eV at worst."], "search": "The learned potential PET-MAD relaxed 112 starts, and then 64 changes to the lowest. The starts brought the free molecule down onto the layer or into a hole in it, or took its poses from the clean face, so a lower form may lie behind a barrier. Some were set aside, as it broke up (14 starts); it bonded to a spectator (3 starts); one of the slab's atoms left its site (2 starts); a spectator rose out of contact with the slab (1 start). Another learned potential relaxed the lowest again. DFT relaxed 6 of the proposed structures.", "reaction": "SiH2I2(g) → SiH2I2*", "its_energy_eV": {"covered": {"rev-vdW-DF2": -0.65, "r²SCAN+rVV10": -0.75, "optB88-vdW": -0.8, "RPBE": 0.65, "range": "1.45 eV, 204% of their mean size (0.15 eV without RPBE)", "signs": "differ, but only by RPBE's"}, "clean": {"rev-vdW-DF2": -1.89, "r²SCAN+rVV10": -2.08, "optB88-vdW": -1.72, "RPBE": -0.8}}, "rise_from_the_clean_face_eV": {"rev-vdW-DF2": 1.24, "r²SCAN+rVV10": 1.34, "optB88-vdW": 0.92, "RPBE": 1.45, "range": "0.53 eV, 43% of their mean size (0.42 eV without RPBE)", "signs": "agree"}, "entrance": "PET-MAD pressed the molecule through the layer onto the slab and lifted it off in several ways, and DFT relaxed only the highest point of the lowest one or two, with the height of its centre held and springs that keep its bonds from stretching far, which can raise it. A point whose layer then moved by over 0.8 Å is passed over, so the easiest way in may be lower. It lay 4.1 Å from the slab, and at -0.29 eV against the free molecule in rev-vdW-DF2. So no clear barrier over the gas was seen, but the potential may hide one further in. The layer moved by up to 0.4 Å in that relaxation, so a point further in may lie higher.", "in_rev-vdW-DF2": {"bonded": "no bond to the slab", "bonded_on_the_clean_face": "Si to 2 Ru; H to 1 Ru (×2)", "bonds_to_the_slab_Å": "none, and the nearest contact is 2.10 Å", "own_bonds_Å": {"I1–Si2": 2.43, "Si2–H3": 1.55, "Si2–H4": 1.48, "Si2–I5": 2.44}, "bader_charge_e": 0.23, "bader_charges_e": {"I1": -0.43, "Si2": 2.23, "H3": -0.57, "H4": -0.58, "I5": -0.42}, "work_function_eV": {"the_layer_alone": 6.78, "with_it": 6.19}, "wavenumbers_cm-1": "24 31 37 39 47 94 157 325 396 615 664 746 868 1710 2222", "to_the_nearest_spectators_Å": ["Si2–F(l) 3.00", "Si2–F(l) 3.12", "I5–F(l) 3.20"], "structure_Å": "I1 0.00 0.00 3.41; Si2 -1.41 -1.51 2.13; H3 -1.20 -1.28 0.61; H4 -1.09 -2.90 2.51; I5 -3.80 -1.16 2.41; F(l) -0.35 -3.68 0.35; F(l) -1.75 1.28 0.76; F(l) -6.51 -1.47 0.73"}, "notes": ["SiH2I2* is bound differently on the clean face (Si to 2 Ru; H to 1 Ru (×2)), so the two faces' values are of unlike states."], "doubts": ["Some of these results are doubtful; see the notes after them."], "notes_on_the_results": {"doubts": ["SiH2I2*, with the layer, moves an atom of the slab by about 2.06 Å, so it doesn't simply lie on the face as that was cut.", "In rev-vdW-DF2 1 of 6 starts of SiH2I2* didn't stay as they were. The lowest of those became SiHI2* + H*, 0.27 eV below the given state, which may be short-lived.", "On PET-MAD 19 of 112 starts of SiH2I2* broke up, so it may split where it reaches the slab, as most of those starts put it in a ready hole in the layer. Its state is only the lowest that stayed whole.", "On PET-MAD 80 of 112 starts of SiH2I2* on the clean face broke up, so it may split as it lands. Its state is only the lowest that stayed whole."]}, "run_times": ["a search for a fragment's layers with the learned potential PET-MAD (84 atoms): 1,757 s on 16 vCPUs (AMD EPYC).", "anneals by molecular dynamics, and relaxations with a learned potential, and not DFT (76 atoms): 115 s on one shared H100.", "relaxations with a learned potential, and not DFT, 2 runs (76 to 81 atoms): 1 to 3 s each on one shared H100.", "rev-vdW-DF2 relaxation of a slab in our DFT code, 11 runs (76 to 81 atoms): 64 to 190 s each on 16 vCPUs (AMD EPYC, Intel Xeon).", "rev-vdW-DF2 single point on a slab in our DFT code, with a search for lower electronic states, 7 runs (76 to 81 atoms): 19 to 317 s each on 16 vCPUs (AMD EPYC).", "a search for a fragment's poses with the learned potential PET-MAD (69 atoms): 579 s on 16 vCPUs (Intel Xeon).", "a search for a fragment's poses among spectators with the learned potential PET-MAD (81 atoms): 1,055 s on 16 vCPUs (AMD EPYC).", "r²SCAN+rVV10 single point on a slab in our DFT code, with a search for lower electronic states, 4 runs (76 to 81 atoms): 100 to 358 s each on 16 vCPUs (AMD EPYC, Intel Xeon).", "optB88-vdW single point on a slab in our DFT code, with a search for lower electronic states, 4 runs (76 to 81 atoms): 35 to 42 s each on 16 vCPUs (AMD EPYC).", "RPBE single point on a slab in our DFT code, with a search for lower electronic states, 4 runs (76 to 81 atoms): 28 to 46 s each on 16 vCPUs (AMD EPYC, Intel Xeon).", "rev-vdW-DF2 force constants of an adsorbate by finite differences in our DFT code (81 atoms): 321 s on 16 vCPUs (AMD EPYC).", "rev-vdW-DF2 relaxation with a molecule's height held in our DFT code, with the learned potential PET-MAD choosing the steps, 2 runs (81 atoms): 120 to 217 s each on 16 vCPUs (AMD EPYC, Intel Xeon)."]}